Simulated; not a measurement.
{"formula": "Bi2ZnZrO6", "space_group": "R3", "property": "orbital make-up of the electronic states", "method": {"name": "r²SCAN, with Löwdin's projections of the states", "program": "our DFT code", "known_error": "In our tests on 61 crystals, our DFT code and VASP agreed within 0.05 eV on a centre and 1 point on a share nine times in ten, but another choice of orbitals often changes a share by 10 to 60% of itself, and typically moves a centre by 0.1 eV, or by 0.3 for an early metal's d and 0.7 for a metal's p."}, "notes": ["Our DFT code projects the states on free atoms' orbitals, made orthogonal by Löwdin's method, and our own script averages over energy, so counts and shares are approximate.", "A shell's centre is the mean energy of the middle 80% of its filled states, over all its element's atoms, and its marks are the means around their 10% and 90% points. Its count includes its share of the bonds, so a formally empty shell has one too.", "What a shell has below the lowest energy that is counted, as in the 2s bands of N, O and F, is left out, so its count can be short.", "In our tests against measurement (in arXiv:1505.05245 and arXiv:2007.11150), r²SCAN put the d states of Zn and Cd 1.6 to 3.2 eV too high.", "Energies are from the valence-band top, and states are counted down to −12 eV, or −17 for Bi 6s and Zn 3d. A shell may have gaps between its marks, so its centre is a mean and needn't be a level. Weight in a distant band can pull a mark far out, and the centre too.", "The shares of the highest filled and the lowest empty state are means over any states that are degenerate with them. Those within 0.3 eV can differ, since a flatter band nearby can outweigh that state.", "The rest of the states lies in shells that aren't named, such as most elements' outer s, or in no orbital, as between the atoms. Most metals' empty p shells aren't projected on, so their neighbours' counts and shares take in part of that weight.", "These states are calculated without spin–orbit coupling, which would split Bi 6p.", "The remaining notes are on the crystal's structure and ground state.", "With spin–orbit coupling a gap in r²SCAN is usually too narrow, so it needn't be nearer the real one than the gap without."], "values": {"filled_shells": {"Bi 6s": {"electrons_per_atom": 1.8, "centre_eV": -8.13, "lower_mark_eV": -9.7, "upper_mark_eV": -0.8}, "Bi 6p": {"electrons_per_atom": 1.3, "centre_eV": -3.5, "lower_mark_eV": -5.0, "upper_mark_eV": -1.5}, "Zn 3d": {"electrons_per_atom": 9.9, "centre_eV": -4.35, "lower_mark_eV": -5.0, "upper_mark_eV": -2.2}, "Zr 4d": {"electrons_per_atom": 1.8, "centre_eV": -3.25, "lower_mark_eV": -5.7, "upper_mark_eV": -1.1}, "O 2p": {"electrons_per_atom": 5.0, "centre_eV": -2.38, "lower_mark_eV": -4.9, "upper_mark_eV": -0.6}}, "shares_within_0.3_eV_of_the_valence_band_top_percent": {"O 2p": 81, "Bi 6s": 10, "Zn 3d": 3, "Bi 6p": 2, "Zr 4d": 1, "the rest": 2}, "shares_within_0.3_eV_of_the_conduction_band_bottom_percent": {"Bi 6p": 57, "O 2p": 15, "Zr 4d": 7, "the rest": 20}, "shares_of_the_highest_filled_state_percent": {"O 2p": 84, "Bi 6s": 8, "Zn 3d": 4, "Zr 4d": 1, "Bi 6p": 1, "the rest": 2}, "shares_of_the_lowest_empty_state_percent": {"Bi 6p": 57, "O 2p": 14, "Zr 4d": 6, "the rest": 22}}, "structure": {"cell": {"a": 5.761, "c": 14.417}, "sites": [["Bi", "3a", 0, 0, 0], ["Bi", "3a", 0, 0, 0.4999], ["Zn", "3a", 0, 0, 0.2215], ["Zr", "3a", 0, 0, 0.7154], ["O", "9b", 0.0991, 0.3549, 0.7763], ["O", "9b", 0.0974, 0.7345, 0.2766]], "relaxed_in": "r²SCAN", "starting_structure": "a calculated one from the Alexandria database"}, "ground_state": {"method": "r²SCAN", "program": "our DFT code", "energy_above_hull_meV_per_atom": 74, "magnetic_order": "none"}, "notes_on_the_results": {"notes": ["The remaining notes are on the crystal's structure and ground state.", "Without spin–orbit coupling, a wide gap in r²SCAN of an oxide of Bi is typically within about 10% of the measured edge of absorption."]}, "run_times": {"this_property": ["Our DFT code, r²SCAN single point with density of states (10 atoms, 6×6×6 k-mesh, 12×12×12 k-mesh for the density of states): 28 s on 16 vCPUs (AMD EPYC)."]}}